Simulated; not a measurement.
{"formula": "W2Mn3Fe", "space_group": "P6_3/mmc", "property": "a calculation that gave no result", "of": {"calculation": "magnetocrystalline anisotropy", "settings": {"functional": "r2SCAN", "self-consistent": false}}, "method": {"name": "magnetocrystalline anisotropy, for the crystal as relaxed in r²SCAN", "program": "dft"}, "notes": ["The remaining notes are on the crystal's structure and ground state.", "r²SCAN puts the magnetic metals Cr, Fe and Co too low in energy beside many of their compounds, so one that has been made can seem unstable, most of all where that element is among its competing phases.", "A non-collinear magnetic order, of which none was calculated, may be lower.", "r²SCAN can give a metal moments that are too large, or that the real one lacks, and can choose the wrong order."], "caution": "The crystal's structure or ground state is in some doubt; see the notes after the results.", "structure": {"cell": {"a": 4.795, "c": 7.83}, "sites": [["W", "4f", "1/3", "2/3", 0.0647], ["Mn", "6h", 0.8301, 0.6602, 0.25], ["Fe", "2a", 0, 0, 0]], "relaxed_in": "r²SCAN", "starting_structure": "a calculated one from the Open Quantum Materials Database"}, "ground_state": {"method": "r²SCAN", "program": "dft", "energy_above_hull_meV_per_atom": 118, "magnetic_order": "antiferromagnetic", "kind_of_order_is_decided_in_this_method": false}, "notes_on_the_results": {"notes": ["The anisotropy is not settled, since the spins' response to spin–orbit coupling comes out unstable. An unstable response may be the method's fault, or the calculated collinear order may be no minimum.", "The remaining notes are on the crystal's structure and ground state.", "The magnetic order is undecided, since the lowest states are too close to rank with confidence.", "In its magnetic order, a distortion strains the crystal by up to 0.9% and shifts atoms by up to 0.09 Å, which is averaged out in the structure that is given."]}, "run_times": {"this_calculation": ["r²SCAN single point with force-theorem magnetic anisotropy, stopped by an error, 3 runs (24 atoms, 128 k-points, spin-polarised): 2.4 to 5.5 min each on 16 vCPUs (AMD EPYC), summing to 10 min."]}}